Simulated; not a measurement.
{"formula": "C14H14IN3", "space_group": "P-1", "property": "electric field gradients and quadrupole couplings", "method": {"name": "r²SCAN+rVV10", "program": "dft", "known_error": "In our tests on 74 crystals, 83 quadrupole couplings of various elements lay typically 10% from the measured ones, and within 25% four times in five, though small ones can be far off."}, "notes": ["The gradients are for atoms at rest. Vzz is the tensor's principal value of largest size. A coupling is the size of eQVzz/h, for the isotope's tabulated quadrupole moment Q (Stone, IAEA, INDC(NDS)-0833, 2021). A site's number counts its element's sites in the structure's order.", "Spin–orbit coupling is left out, which can move the gradients at and beside I. In our tests it moved some heavy elements' by next to nothing, and Bi's in Bi₂Se₃ by over half.", "Our tests had no ²H, and no ¹⁴N in a molecule. Where water or a CH₃, NH₃ or NH₄ group turns, a measured coupling is an average, and can be far smaller.", "The remaining notes are on the crystal's structure and ground state.", "With spin–orbit coupling a gap in r²SCAN+rVV10 is usually too narrow, so it needn't be nearer the real one than the gap without."], "caution": "Some of these results are doubtful; see the notes after them.", "structure": {"cell": {"a": 7.519, "b": 9.856, "c": 9.978, "alpha": 65.11, "beta": 73.58, "gamma": 76.7}, "sites": [["C", "2i", 0.0181, 0.4001, 0.2646], ["C", "2i", 0.1365, 0.6999, 0.0044], ["C", "2i", 0.2069, 0.5525, 0.0172], ["C", "2i", 0.2124, 0.8128, 0.8732], ["C", "2i", 0.2335, 0.0781, 0.3185], ["C", "2i", 0.2427, 0.9236, 0.3874], ["C", "2i", 0.2601, 0.1468, 0.1609], ["C", "2i", 0.2669, 0.3077, 0.0775], ["C", "2i", 0.2896, 0.0543, 0.0798], ["C", "2i", 0.2972, 0.9007, 0.155], ["C", "2i", 0.288, 0.6726, 0.3813], ["C", "2i", 0.3446, 0.5167, 0.9028], ["C", "2i", 0.3541, 0.7797, 0.7604], ["C", "2i", 0.422, 0.6326, 0.7729], ["H", "2i", -0.0596, 0.3094, 0.2875], ["H", "2i", 0.0286, 0.7255, 0.0924], ["H", "2i", 0.0789, 0.3761, 0.361], ["H", "2i", 0.0777, 0.4954, 0.7537], ["H", "2i", 0.1639, 0.9305, 0.8556], ["H", "2i", 0.1543, 0.6386, 0.3925], ["H", "2i", 0.2165, 0.1409, 0.3892], ["H", "2i", 0.2306, 0.8648, 0.5081], ["H", "2i", 0.3199, 0.6381, 0.4916], ["H", "2i", 0.3064, 0.1032, 0.9577], ["H", "2i", 0.3261, 0.8231, 0.0983], ["H", "2i", 0.4111, 0.8728, 0.6616], ["H", "2i", 0.4009, 0.6252, 0.3114], ["H", "2i", 0.4697, 0.3897, 0.3164], ["N", "2i", 0.1621, 0.417, 0.1285], ["N", "2i", 0.2752, 0.8373, 0.3065], ["N", "2i", 0.377, 0.3634, 0.9425], ["I", "2i", 0.2437, 0.2335, 0.6306]], "relaxed_in": "r²SCAN+rVV10", "starting_structure": "a measured one from the Crystallography Open Database"}, "values": {"sites": {"C1": {"Vzz_1e21_V_per_m2": 3.77, "asymmetry": 0.12}, "C2": {"Vzz_1e21_V_per_m2": 2.31, "asymmetry": 0.36}, "C3": {"Vzz_1e21_V_per_m2": -2.74, "asymmetry": 0.03}, "C4": {"Vzz_1e21_V_per_m2": 3.0, "asymmetry": 0.1}, "C5": {"Vzz_1e21_V_per_m2": 2.97, "asymmetry": 0.29}, "C6": {"Vzz_1e21_V_per_m2": -3.22, "asymmetry": 0.63}, "C7": {"Vzz_1e21_V_per_m2": 3.44, "asymmetry": 0.28}, "C8": {"Vzz_1e21_V_per_m2": -1.77, "asymmetry": 0.24}, "C9": {"Vzz_1e21_V_per_m2": 3.13, "asymmetry": 0.27}, "C10": {"Vzz_1e21_V_per_m2": -3.52, "asymmetry": 0.63}, "C11": {"Vzz_1e21_V_per_m2": 4.36, "asymmetry": 0.06}, "C12": {"Vzz_1e21_V_per_m2": -2.05, "asymmetry": 0.65}, "C13": {"Vzz_1e21_V_per_m2": 2.74, "asymmetry": 0.06}, "C14": {"Vzz_1e21_V_per_m2": 2.73, "asymmetry": 0.21}, "H1": {"Vzz_1e21_V_per_m2": 2.76, "asymmetry": 0.09, "isotope": "2H", "quadrupole_coupling_size_MHz": 0.191, "highest_NQR_line_MHz": 0.147}, "H2": {"Vzz_1e21_V_per_m2": 2.72, "asymmetry": 0.07, "isotope": "2H", "quadrupole_coupling_size_MHz": 0.188, "highest_NQR_line_MHz": 0.144}, "H3": {"Vzz_1e21_V_per_m2": 2.56, "asymmetry": 0.07, "isotope": "2H", "quadrupole_coupling_size_MHz": 0.177, "highest_NQR_line_MHz": 0.136}, "H4": {"Vzz_1e21_V_per_m2": 2.67, "asymmetry": 0.1, "isotope": "2H", "quadrupole_coupling_size_MHz": 0.184, "highest_NQR_line_MHz": 0.143}, "H5": {"Vzz_1e21_V_per_m2": 2.78, "asymmetry": 0.05, "isotope": "2H", "quadrupole_coupling_size_MHz": 0.192, "highest_NQR_line_MHz": 0.147}, "H6": {"Vzz_1e21_V_per_m2": 2.61, "asymmetry": 0.06, "isotope": "2H", "quadrupole_coupling_size_MHz": 0.18, "highest_NQR_line_MHz": 0.138}, "H7": {"Vzz_1e21_V_per_m2": 2.68, "asymmetry": 0.07, "isotope": "2H", "quadrupole_coupling_size_MHz": 0.185, "highest_NQR_line_MHz": 0.142}, "H8": {"Vzz_1e21_V_per_m2": 2.8, "asymmetry": 0.09, "isotope": "2H", "quadrupole_coupling_size_MHz": 0.194, "highest_NQR_line_MHz": 0.15}, "H9": {"Vzz_1e21_V_per_m2": 2.78, "asymmetry": 0.1, "isotope": "2H", "quadrupole_coupling_size_MHz": 0.192, "highest_NQR_line_MHz": 0.149}, "H10": {"Vzz_1e21_V_per_m2": 2.68, "asymmetry": 0.05, "isotope": "2H", "quadrupole_coupling_size_MHz": 0.186, "highest_NQR_line_MHz": 0.142}, "H11": {"Vzz_1e21_V_per_m2": 2.69, "asymmetry": 0.11, "isotope": "2H", "quadrupole_coupling_size_MHz": 0.186, "highest_NQR_line_MHz": 0.145}, "H12": {"Vzz_1e21_V_per_m2": 2.84, "asymmetry": 0.04, "isotope": "2H", "quadrupole_coupling_size_MHz": 0.196, "highest_NQR_line_MHz": 0.149}, "H13": {"Vzz_1e21_V_per_m2": 2.71, "asymmetry": 0.1, "isotope": "2H", "quadrupole_coupling_size_MHz": 0.187, "highest_NQR_line_MHz": 0.145}, "H14": {"Vzz_1e21_V_per_m2": 2.8, "asymmetry": 0.05, "isotope": "2H", "quadrupole_coupling_size_MHz": 0.193, "highest_NQR_line_MHz": 0.148}, "N1": {"Vzz_1e21_V_per_m2": -6.39, "asymmetry": 0.09, "isotope": "14N", "quadrupole_coupling_size_MHz": 3.16, "highest_NQR_line_MHz": 2.44}, "N2": {"Vzz_1e21_V_per_m2": -2.06, "asymmetry": 0.09, "isotope": "14N", "quadrupole_coupling_size_MHz": 1.02, "highest_NQR_line_MHz": 0.789}, "N3": {"Vzz_1e21_V_per_m2": -7.47, "asymmetry": 0.17, "isotope": "14N", "quadrupole_coupling_size_MHz": 3.69, "highest_NQR_line_MHz": 2.93}, "I": {"Vzz_1e21_V_per_m2": -2.57, "asymmetry": 0.96, "Vzz_axis": "at 74° to the line to its nearest atom, an H", "isotope": "127I", "quadrupole_coupling_size_MHz": 42.7, "highest_NQR_line_MHz": 11.4}}}, "ground_state": {"method": "r²SCAN+rVV10", "program": "dft", "energy_above_hull_meV_per_atom": 179, "magnetic_order": "none"}, "notes_on_the_results": {"notes": ["By Löwdin's projections, I's p orbital along the axis of Vzz holds 1.93 electrons, and the two across it 1.91 each on average. These counts move charge from anions to cations, so they compare only between sites with like neighbours, and to about 0.03 electron. In our tests an imbalance of under 0.2 electron followed the gradient poorly.", "Where the asymmetry is near 1, Vzz's sign and axis say little.", "The remaining notes are on the crystal's structure and ground state.", "In our tests on crystals of molecules, so narrow a gap in r²SCAN+rVV10 was typically 25 to 40% narrower than HSE06's, which may itself be too narrow."]}, "run_times": {"this_property": ["r²SCAN+rVV10 single point with electric field gradients (64 atoms, 72 k-points): 21 s on 16 vCPUs (AMD EPYC).", "r²SCAN+rVV10 single point (64 atoms, 72 k-points): 36 s on 16 vCPUs (AMD EPYC).", "Together these used 15 vCPU-minutes."]}}